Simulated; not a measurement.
{"material": "amorphous SiO₂/largely crystalline HfO₂ with an oxide layer of 75% B and 25% La", "family": "dipole layers between amorphous silica and largely crystalline hafnia", "design": {"dopant": "B", "codopant": "La", "share": 25}, "added_cations_1e14_per_cm2": {"B": 5.44, "La": 1.81}, "method": "Learned potentials made this structure. NEP89 quenched the two films, and PET-MAD relaxed them, and then, with every mass set to 25 u, melted the middle of the stack at 5000 K, held it at 3200 K for 4.5 ps, cooled it to 1400 K in 9 ps and then to 100 K, and relaxed it. r²SCAN in our DFT code at 500 eV (PAW, Γ point, dipole correction) then relaxed it for up to 12 steps, towards 0.12 eV/Å. Atoms tagged 0 stayed where the potentials put them, and those tagged 2 moved as one body. The undoped stacks' and crystalline oxides' values were calculated beforehand in our DFT code, with the same PAW files. A threshold shift is the vacuum step of a blank, which is the same stack with a layer of HfO₂, less this stack's.", "check_against_measurements": {"summary": "This method missed its check against measured shifts twice. At first, against the stack with no layer, only three of La, Al, Y, Mg and Sc had the right sign, where four were asked. The blank was brought in after that, and Ti, Ta, Sr and three lanthanides were tried, the last with Y standing in for them in the melt. Differences between layers were then 0.32 V off (root mean square), where 0.25 was allowed and predicting no change gives 0.44. Against the blank, ten of the 11 shifts were too negative, and two of the three measured as positive weren't reproduced. The most negative shift was about twice the largest reported for it, and for the four new elements with negative measured shifts, differences were no better than predicting none. So the check supports a large change's direction, and not its size. Most measured doses are unknown, and two values are inferred from abstracts. The other elements, and the gap, thickness and energy, are unchecked.", "properties": {"threshold shift": {"bar": "missed, with differences between layers 0.32 V off, where 0.25 was allowed and predicting no change gives 0.44, and two of three measured positive shifts not reproduced", "least_change_taken_as_resolved": "0.75 V"}}}, "limits": "There is no silicon channel, gate metal or fixed charge, and the layer was put at the interface by hand. The potentials have no explicit long-range electrostatics. PET-MAD's energies favour large dipoles more than r²SCAN's do, so it probably exaggerates differences between layers. The slab's free faces can set its gap. The melt's height is fixed by an assumed volume for each oxide, which the added thickness mostly repeats.", "zero_of_the_shifts": "The blank only adds HfO₂ to HfO₂, which should shift nothing, yet its vacuum step lies 0.26 ± 0.05 V from that of the stack with no layer, for an unknown cause. So the zero of these shifts is unsure by about that much, and those from the blank were mostly more negative than the measured ones.", "cells": 126, "threshold_shift_V": {"mean": -0.348, "standard_error": 0.078}, "added_thickness_angstrom": {"mean": 2.352, "standard_error": 0.025}, "slab_gap_r2SCAN_plus_HSE06_opening_eV": {"mean": 5.003, "standard_error": 0.061}, "energy_per_cation_from_crystalline_oxide_eV": {"mean": -0.151, "standard_error": 0.03}, "single_cells_shifts_V": [-0.12, -0.54, -1.83, -1.84, -0.28, 1.03, 0.24, -0.96, -1.31, -0.25, -0.63, -0.65, -0.37, 0.45, 0.5, -1.09, -2.93, -1.46, 0.66, -0.19, -1.04, -2.03, -1.09, -0.57, -0.01, 0.29, -0.39, -0.66, -1.39, -0.09, -2.25, -1.12, -1.07, 0.44, 0.58, -2.08, -0.94, -0.47, -0.35, 0.6, -0.03, -0.2, -1.01, -0.28, 0.74, 0.87, 1.13, 0.01, 0.1, -1.23, -0.6, 0.47, -0.99, 0.03, -0.0, -1.29, 0.18, 0.65, -1.68, -0.45, -0.81, -1.23, 0.1, -0.77, -0.98, -1.07, -0.63, -1.39, -0.22, 0.45, 0.66, -0.52, -0.38, -0.25, -0.82, -1.04, -1.0, -0.67, -0.13, -0.29, 0.03, -1.11, -0.3, 0.21, -0.23, -1.41, 0.92, -1.21, -0.19, -0.27, -0.14, 1.56, 0.39, 0.95, -0.75, -1.53, -0.4, -1.79, -0.81, 1.7, 0.15, 0.2, -0.57, 0.11, 0.56, 0.96, -0.94, -1.52, -0.86, 0.45, -1.07, 0.25, 1.3, 1.23, -0.83, -0.95, 0.43, -1.29, 0.07, 0.1, 1.93, 0.77, 1.41, -0.5, -0.28, -0.74], "report": "Means over 126 cells, each ± its standard error. Of its oxygens, 26% also bind Si and 57% Hf. Its depths have a standard deviation of 1.9 Å.\nLa: effective coordination number 4.9, with La–O bonds of 2.40 Å. Of its oxygens, 32% also bind Si and 59% Hf. Its depths have a standard deviation of 1.5 Å.\nAgainst the stack with no layer, Si–O–Si bridges change by −0.3 ± 0.2 a cell, and oxygens on just one Si by +0.8 ± 0.4. Against the blank, whose HfO₂ itself opens about two bridges, they change by +1.7 ± 0.2 and −3.3 ± 0.4.\nThickness added to the stack with no layer: +2.35 ± 0.03 Å. The melt was held 2.30 Å taller, by an assumed 31.7 Å³ for each added cation with its oxygen, so this thickness mostly repeats an input.\nGap of the whole slab: 5.00 ± 0.06 eV, against 5.09 in the blank. It is r²SCAN's mean of 3.95 eV, plus the 1.05 eV that HSE06 adds in 4 of the cells.\nIn r²SCAN the highest filled state lies 94% on O, with 29% in the two unmelted outer layers. In r²SCAN the lowest empty state lies 48% on Hf, 40% on O, 8% on La, with 68% in the two unmelted outer layers. A state's shares are as our DFT code divides it among the atoms, and another division would give other shares.\nEnergy to take in a cation from B₂O₃ (space group 152, relaxed in r²SCAN in VASP) and La₂O₃ (space group 164, relaxed in r²SCAN in VASP): −0.15 ± 0.03 eV. It includes what the fast quench leaves in the glass.\nr²SCAN's root mean square force on the melted atoms was 0.19 eV/Å before it relaxed them. The largest force left in a cell has a median of 0.10 eV/Å, and is at most 3.28.", "run_times": ["melt and quench of 2 cells with the learned potential PET-MAD, 64 runs (164 atoms): 2,804 to 8,060 s each on 4 vCPUs (AMD EPYC, Intel Xeon).", "r²SCAN relaxation in our DFT code, 128 runs (164 atoms): 140 to 1,223 s each on 16 vCPUs (AMD EPYC, Intel Xeon).", "HSE06 single point in our DFT code, 4 runs (164 atoms): 433 to 554 s each on 16 vCPUs (AMD EPYC)."]}